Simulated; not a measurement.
{"formula": "LaFe2Al3", "space_group": "P6/mmm", "property": "Bader charges", "method": {"name": "r²SCAN, with Bader's analysis of the density", "program": "our DFT code", "known_error": "In our tests on over 100 crystals, our DFT code's and VASP's mean charges of an element differed by 0.01 e in the median, and by about 0.3 e at most, in perchlorates, where our DFT code's match a calculation with all the electrons."}, "notes": ["A Bader charge is not an oxidation state: in a salt it's usually smaller, and in an alloy it also counts how the atoms share the space.", "Our own script averages the atoms' charges, and gives any maximum of the density on a bond between two like atoms of a non-metal or metalloid to those atoms.", "Electrons between the atoms, as in an electride, count as an atom's unless the density has a maximum there.", "The remaining notes are on the crystal's structure and ground state.", "r²SCAN puts the magnetic metals Cr, Fe and Co too low in energy beside many of their compounds, so one that has been made can seem unstable, most of all where that element is among its competing phases.", "r²SCAN can give a metal moments that are too large, or that the real one lacks, and can choose the wrong order."], "caution": "The crystal's structure or ground state is in some doubt; see the notes after the results.", "structure": {"cell": {"a": 5.518, "c": 4.071}, "sites": [["La", "1a", 0, 0, 0], ["Fe", "2c", "1/3", "2/3", 0], ["Al", "3g", 0.5, 0, 0.5]], "relaxed_in": "r²SCAN", "starting_structure": "a calculated one from the Alexandria database"}, "values": {"mean_charges_e": {"La": 1.35, "Fe": -1.27, "Al": 0.39}, "mean_basin_volumes_Å3": {"La": 22.2, "Fe": 20.2, "Al": 14.9}}, "ground_state": {"method": "r²SCAN", "program": "our DFT code", "energy_above_hull_meV_per_atom": 119, "magnetic_order": "ferromagnetic", "kind_of_order_is_decided_in_this_method": false}, "notes_on_the_results": {"notes": ["The remaining notes are on the crystal's structure and ground state.", "Another structure of this formula, one built by analogy with a form of LaNi₂Al₃, in space group Cmcm, lies 68 meV per atom below the crystal.", "The magnetic order is undecided, since the states that were compared may fill their orbitals differently."]}, "run_times": {"this_property": ["Our DFT code, r²SCAN single point with Bader charges (6 atoms, 972 k-points, spin-polarised): 17 s on 16 vCPUs (Intel Xeon)."]}}